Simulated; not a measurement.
{"formula": "AgCdF4", "space_group": "I4/mcm", "property": "altermagnetism and spin splitting", "method": {"name": "r²SCAN", "program": "dft", "known_error": "Its classing of a given order agreed with a second analysis for all 137 antiferromagnets in our tests, so it is as sure as the calculated order and structure."}, "notes": ["The remaining notes are on the crystal's structure and ground state.", "r²SCAN can choose the wrong magnetic order, or give one to a crystal that really has none."], "caution": "The crystal's structure or ground state is in some doubt; see the notes after the results.", "structure": {"cell": {"a": 5.433, "c": 10.856}, "sites": [["Ag", "4d", 0, 0.5, 0], ["Cd", "4a", 0, 0, 0.25], ["F", "16l", 0.1983, 0.6983, 0.1335]], "relaxed_in": "r²SCAN", "starting_structure": "a calculated one, made by putting other elements into a structure from the Materials Project or the Crystallography Open Database and relaxing it with the learned potential PET-OMat"}, "values": {"is_altermagnet": false, "largest_spin_moment_within_a_sphere_μB": 0.58, "best_other_order_less_best_altermagnet_meV_per_magnetic_atom": -5.2}, "ground_state": {"method": "r²SCAN", "program": "dft", "energy_above_hull_meV_per_atom": 0, "magnetic_order": "antiferromagnetic"}, "notes_on_the_results": {"notes": ["In the calculated order, spins are parallel out to 3.84 Å, and opposed in 1/3 of the Ag–Ag pairs at 5.43 Å and in all at 6.65 Å. The real crystal's pattern can be another.", "It isn't an altermagnet, since a translation takes one spin's atoms to the other's, which makes the two spins' bands the same at every k-point. Of the orders that were searched, the best altermagnet lies 5.2 meV per Ag higher. That compares the best order of each sort on the structure and k-points of the search's rougher runs, and so leaves out what each gains by relaxing.", "The remaining notes are on the crystal's structure and ground state.", "Without a U, the gap in r²SCAN of a compound with moments on an open d shell can be several times too narrow."]}}